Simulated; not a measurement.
{"formula": "C12H16N2O4", "space_group": "P-1", "property": "electric field gradients and quadrupole couplings", "method": {"name": "r²SCAN+rVV10", "program": "dft", "known_error": "In our tests on 74 crystals, 83 quadrupole couplings of various elements lay typically 10% from the measured ones, and within 25% four times in five, though small ones can be far off."}, "notes": ["The gradients are for atoms at rest. Vzz is the tensor's principal value of largest size. A coupling is the size of eQVzz/h, for the isotope's tabulated quadrupole moment Q (Stone, IAEA, INDC(NDS)-0833, 2021). A site's number counts its element's sites in the structure's order.", "Our tests had no ²H, and no ¹⁴N in a molecule. Where water or a CH₃, NH₃ or NH₄ group turns, a measured coupling is an average, and can be far smaller."], "caution": "Some of these results are doubtful; see the notes after them.", "values": {"sites": {"C1": {"Vzz_1e21_V_per_m2": 2.94, "asymmetry": 0.27}, "C2": {"Vzz_1e21_V_per_m2": 2.62, "asymmetry": 0.73}, "C3": {"Vzz_1e21_V_per_m2": 2.53, "asymmetry": 0.26}, "C4": {"Vzz_1e21_V_per_m2": 1.82, "asymmetry": 0.52}, "C5": {"Vzz_1e21_V_per_m2": -2.79, "asymmetry": 0.73}, "C6": {"Vzz_1e21_V_per_m2": -0.63, "asymmetry": 0.88}, "C7": {"Vzz_1e21_V_per_m2": -2.46, "asymmetry": 0.99}, "C8": {"Vzz_1e21_V_per_m2": -0.52, "asymmetry": 0.75}, "C9": {"Vzz_1e21_V_per_m2": 0.51, "asymmetry": 0.22}, "C10": {"Vzz_1e21_V_per_m2": 4.56, "asymmetry": 0.08}, "C11": {"Vzz_1e21_V_per_m2": 2.83, "asymmetry": 0.36}, "C12": {"Vzz_1e21_V_per_m2": -4.13, "asymmetry": 0.82}, "H1": {"Vzz_1e21_V_per_m2": 2.87, "asymmetry": 0.05, "isotope": "2H", "quadrupole_coupling_size_MHz": 0.199, "highest_NQR_line_MHz": 0.151}, "H2": {"Vzz_1e21_V_per_m2": 2.9, "asymmetry": 0.04, "isotope": "2H", "quadrupole_coupling_size_MHz": 0.2, "highest_NQR_line_MHz": 0.152}, "H3": {"Vzz_1e21_V_per_m2": 2.78, "asymmetry": 0.03, "isotope": "2H", "quadrupole_coupling_size_MHz": 0.192, "highest_NQR_line_MHz": 0.146}, "H4": {"Vzz_1e21_V_per_m2": 2.88, "asymmetry": 0.09, "isotope": "2H", "quadrupole_coupling_size_MHz": 0.199, "highest_NQR_line_MHz": 0.153}, "H5": {"Vzz_1e21_V_per_m2": 2.73, "asymmetry": 0.03, "isotope": "2H", "quadrupole_coupling_size_MHz": 0.189, "highest_NQR_line_MHz": 0.143}, "H6": {"Vzz_1e21_V_per_m2": 2.68, "asymmetry": 0.02, "isotope": "2H", "quadrupole_coupling_size_MHz": 0.185, "highest_NQR_line_MHz": 0.14}, "H7": {"Vzz_1e21_V_per_m2": 2.81, "asymmetry": 0.03, "isotope": "2H", "quadrupole_coupling_size_MHz": 0.194, "highest_NQR_line_MHz": 0.147}, "H8": {"Vzz_1e21_V_per_m2": 2.69, "asymmetry": 0.01, "isotope": "2H", "quadrupole_coupling_size_MHz": 0.186, "highest_NQR_line_MHz": 0.14}, "H9": {"Vzz_1e21_V_per_m2": 2.79, "asymmetry": 0.03, "isotope": "2H", "quadrupole_coupling_size_MHz": 0.193, "highest_NQR_line_MHz": 0.146}, "H10": {"Vzz_1e21_V_per_m2": 2.58, "asymmetry": 0.08, "isotope": "2H", "quadrupole_coupling_size_MHz": 0.178, "highest_NQR_line_MHz": 0.137}, "H11": {"Vzz_1e21_V_per_m2": 3.24, "asymmetry": 0.21, "isotope": "2H", "quadrupole_coupling_size_MHz": 0.224, "highest_NQR_line_MHz": 0.179}, "H12": {"Vzz_1e21_V_per_m2": 2.62, "asymmetry": 0.06, "isotope": "2H", "quadrupole_coupling_size_MHz": 0.181, "highest_NQR_line_MHz": 0.139}, "H13": {"Vzz_1e21_V_per_m2": 2.77, "asymmetry": 0.04, "isotope": "2H", "quadrupole_coupling_size_MHz": 0.191, "highest_NQR_line_MHz": 0.145}, "H14": {"Vzz_1e21_V_per_m2": 2.73, "asymmetry": 0.05, "isotope": "2H", "quadrupole_coupling_size_MHz": 0.189, "highest_NQR_line_MHz": 0.144}, "H15": {"Vzz_1e21_V_per_m2": 2.61, "asymmetry": 0.04, "isotope": "2H", "quadrupole_coupling_size_MHz": 0.18, "highest_NQR_line_MHz": 0.137}, "H16": {"Vzz_1e21_V_per_m2": 2.57, "asymmetry": 0.07, "isotope": "2H", "quadrupole_coupling_size_MHz": 0.178, "highest_NQR_line_MHz": 0.136}, "O1": {"Vzz_1e21_V_per_m2": -21.3, "asymmetry": 0.84, "isotope": "17O", "quadrupole_coupling_size_MHz": 13.2, "highest_NQR_line_MHz": 3.59}, "O2": {"Vzz_1e21_V_per_m2": -21.0, "asymmetry": 0.89, "isotope": "17O", "quadrupole_coupling_size_MHz": 13.0, "highest_NQR_line_MHz": 3.5}, "O3": {"Vzz_1e21_V_per_m2": 16.9, "asymmetry": 0.82, "isotope": "17O", "quadrupole_coupling_size_MHz": 10.5, "highest_NQR_line_MHz": 2.86}, "O4": {"Vzz_1e21_V_per_m2": -17.5, "asymmetry": 0.94, "isotope": "17O", "quadrupole_coupling_size_MHz": 10.8, "highest_NQR_line_MHz": 2.89}, "N1": {"Vzz_1e21_V_per_m2": -2.16, "asymmetry": 0.65, "Vzz_axis": "at 61° to its shortest bond (to O)", "isotope": "14N", "quadrupole_coupling_size_MHz": 1.07, "highest_NQR_line_MHz": 0.971}, "N2": {"Vzz_1e21_V_per_m2": -8.43, "asymmetry": 0.27, "Vzz_axis": "at 86° to the line to its nearest atom, an H", "isotope": "14N", "quadrupole_coupling_size_MHz": 4.17, "highest_NQR_line_MHz": 3.41}}}, "structure": {"cell": {"a": 8.086, "b": 8.512, "c": 9.81, "alpha": 63.95, "beta": 87.32, "gamma": 73.54}, "sites": [["C", "2i", 0.0236, 0.2114, 0.4703], ["C", "2i", 0.054, 0.3175, 0.3208], ["C", "2i", 0.0461, 0.5007, 0.7622], ["C", "2i", 0.1064, 0.7123, 0.4625], ["C", "2i", 0.1727, 0.4239, 0.6931], ["C", "2i", 0.2027, 0.806, 0.8876], ["C", "2i", 0.2056, 0.5275, 0.541], ["C", "2i", 0.2611, 0.7369, 0.0551], ["C", "2i", 0.3369, 0.7247, 0.8035], ["C", "2i", 0.4055, 0.8065, 0.0764], ["C", "2i", 0.427, 0.2576, 0.5547], ["C", "2i", 0.4355, 0.1955, 0.7251], ["H", "2i", 0.0271, 0.4226, 0.8801], ["H", "2i", 0.1018, 0.0706, 0.5309], ["H", "2i", 0.084, 0.7704, 0.8831], ["H", "2i", 0.1337, 0.7927, 0.3475], ["H", "2i", 0.1512, 0.7801, 0.1131], ["H", "2i", 0.1686, 0.9558, 0.8304], ["H", "2i", 0.2857, 0.7697, 0.687], ["H", "2i", 0.3031, 0.587, 0.1099], ["H", "2i", 0.3712, 0.5753, 0.8609], ["H", "2i", 0.3601, 0.9556, 0.0335], ["H", "2i", 0.3711, 0.5313, 0.3778], ["H", "2i", 0.3674, 0.1717, 0.5291], ["H", "2i", 0.4559, 0.7635, 0.7976], ["H", "2i", 0.4421, 0.763, 0.4807], ["H", "2i", 0.4818, 0.0469, 0.7867], ["H", "2i", 0.4812, 0.2298, 0.9812], ["O", "2i", 0.2079, 0.3285, 0.1154], ["O", "2i", 0.2776, 0.0775, 0.3271], ["O", "2i", 0.2663, 0.2441, 0.773], ["O", "2i", 0.4551, 0.7258, 0.2373], ["N", "2i", 0.1867, 0.2375, 0.2505], ["N", "2i", 0.3305, 0.4488, 0.4757]], "relaxed_in": "r²SCAN+rVV10", "starting_structure": "a measured one from the Crystallography Open Database"}, "ground_state": {"method": "r²SCAN+rVV10", "program": "dft", "energy_above_hull_meV_per_atom": 272, "magnetic_order": "none"}, "notes_on_the_results": {"notes": ["By Löwdin's projections, N1's p orbital along the axis of Vzz holds 1.13 electrons, and the two across it 1.07 each on average; N2's p orbital along the axis of Vzz holds 1.62 electrons, and the two across it 1.23 each on average. These counts move charge from anions to cations, so they compare only between sites with like neighbours, and to about 0.03 electron. In our tests such counts followed large changes of a gradient, but not always those of about 10%.", "Where the asymmetry is near 1, Vzz's sign and axis say little.", "The remaining notes are on the crystal's structure and ground state.", "Its volume ends 8% smaller than in the measured structure from which it began. The calculation leaves out thermal and zero-point expansion.", "In our tests on crystals of molecules, so narrow a gap in r²SCAN+rVV10 was typically 25 to 40% narrower than HSE06's, which may itself be too narrow."]}, "run_times": {"this_property": ["r²SCAN+rVV10 single point with electric field gradients (68 atoms, 80 k-points): 60 s on 16 vCPUs (Intel Xeon).", "r²SCAN+rVV10 single point (68 atoms, 80 k-points): 54 s on 16 vCPUs (Intel Xeon).", "Together these used 30 vCPU-minutes."]}}